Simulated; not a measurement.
{"formula": "RbK2CeF8", "space_group": "I-4m2", "property": "magnetocrystalline anisotropy and orbital moments", "method": {"name": "r²SCAN with spin–orbit coupling, by second variation with a local stand-in for r²SCAN's exchange–correlation kernel in the spins' response", "program": "dft", "known_error": "On 20 ferromagnetic metals in our tests, given their measured structures and orders, it had the measured easy direction for 15 and the anisotropy constant within a factor of two for 10, but another order can reverse its sign."}, "notes": ["These values belong to the calculated collinear order, which may well not be the real one, and another order would have others.", "The finest k-mesh has 1,944 points, with 126 empty bands and a smearing of 0.1 eV.", "The remaining notes are on the crystal's structure and ground state.", "r²SCAN leaves the 4f electron of trivalent Ce at the Fermi level, which can make an insulator a metal. A partly filled 4f shell has several states in r²SCAN, and a calculation can end in one that is up to 0.1 eV per atom above the lowest.", "Without a U, r²SCAN can turn an insulating oxide or halide with moments into a metal.", "r²SCAN can give a metal moments that are too large, or that the real one lacks, and can choose the wrong order."], "caution": "The crystal's structure or ground state is in some doubt; see the notes after the results.", "values": {"anisotropy_constant_MJ_per_m3": null}, "structure": {"cell": {"a": 5.959, "c": 12.38}, "sites": [["Rb", "2a", 0, 0, 0], ["K", "2b", 0, 0, 0.5], ["K", "2c", 0, 0.5, 0.25], ["Ce", "2d", 0, 0.5, 0.75], ["F", "16j", 0.214, 0.2772, 0.6426]], "relaxed_in": "r²SCAN", "starting_structure": "a calculated one from the Alexandria database"}, "ground_state": {"method": "r²SCAN", "program": "dft", "energy_above_hull_meV_per_atom": 63, "magnetic_order": "ferromagnetic", "kind_of_order_is_decided_in_this_method": false}, "notes_on_the_results": {"notes": ["None of the figures below is given as a value, since it is an oxide or a halide that comes out as a metal, which is often false and then spoils the anisotropy.", "Spin–orbit coupling is added to the collinear state by second variation. In r²SCAN the spin moments within atomic spheres are Ce −0.04, F 0.13 μB. The net spin moment gives μ₀M = 0.05 T.", "The easy axis comes out as c. Spins at right angles to it, along a, cost 0.0007 meV per magnetic atom more, so K = 0.0042 MJ/m³, to within about 0.0054 from the k-points and their smearing.", "Orbital moments within atomic spheres, in second variation, with the spins along c and then along a, and positive where parallel to the atom's spin: Ce −0.006 and −0.005; F 0.005 and 0.003 μB.", "The remaining notes are on the crystal's structure and ground state.", "The magnetic order is undecided, since a rougher run with opposed spins, which are slight within the atomic spheres, ended near or below parallel spins and wasn't followed up.", "The ground state's Fermi level lies about 0.2 eV below a gap of about 2.9 eV, with 1 hole between them for every 12 atoms."]}, "run_times": {"this_property": ["r²SCAN single point with force-theorem magnetic anisotropy, 2 runs (12 atoms, 243 k-points, spin-polarised): 33 s and 85 s (1,944-point k-mesh for the non-self-consistent bands) on 16 vCPUs (AMD EPYC).", "pymatgen, Ewald sums of magnetic dipoles: 1 s on 4 vCPUs (Intel Xeon).", "Together these used 32 vCPU-minutes."]}}